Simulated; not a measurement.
{"material": "amorphous SiO₂/largely crystalline HfO₂ with an oxide layer of Sn, at 10.9×10¹⁴ cations/cm²", "family": "thinner and thicker dipole layers between amorphous silica and largely crystalline hafnia", "design": {"dopant": "Sn", "codopant": null, "share": 50, "cations": 12}, "added_cations_1e14_per_cm2": {"Sn": 10.88}, "method": "Learned potentials made this structure. NEP89 quenched the two films, and PET-MAD relaxed them, and then, with every mass set to 25 u, melted the middle of the stack at 5000 K, held it at 3200 K for 4.5 ps, cooled it to 1400 K in 9 ps and then to 100 K, and relaxed it. r²SCAN at 500 eV (PAW, Γ point, dipole correction) then relaxed it for up to 12 steps, towards 0.12 eV/Å. Atoms tagged 0 stayed where the potentials put them, and those tagged 2 moved as one body. The undoped stacks' and crystalline oxides' values were calculated beforehand in the DFT code, with the same PAW files. A threshold shift is the vacuum step of a blank, which is the same stack with a layer of HfO₂, less this stack's. The blank's layer has as many cations as this one. What HSE06 adds to the blank is taken from a blank with eight. No cell was tested for whether bonds still join the silica to the hafnia.", "check_against_measurements": "At this dose the method failed its check. With La, Al and Y, mean shifts from the blank were 0.37 V off, where predicting no shift gives 0.29, though the three came out in the measured order. From the stack with no layer, which wasn't the check's zero, they were 0.20 V off. The measured values were interpolated or scaled from other doses, and the other elements and quantities are unchecked at this one. No measured shift was compared for Sn.", "limits": "There is no silicon channel, gate metal or fixed charge, and the layer was put at the interface by hand. The potentials have no explicit long-range electrostatics. PET-MAD's energies favour large dipoles more than r²SCAN's do, so it probably exaggerates differences between layers. The slab's free faces can set its gap. The melt's height is fixed by an assumed volume for each oxide, which the added thickness mostly repeats.", "note": "This is one small glass. Its step scatters from glass to glass by 0.6 to 1.2 V, depending on the layer, so only the mean of many is a prediction. A state's shares are as the DFT code divides it among the atoms, and another division would give other shares.", "zero_of_the_shifts": "The blank only adds HfO₂ to HfO₂, which should shift nothing, yet its vacuum step lies 0.41 ± 0.05 V from that of the stack with no layer, for an unknown cause. So the zero of these shifts is unsure by about that much, and those from the blank were mostly more negative than the measured ones.", "threshold_shift_of_all_cells_V": {"mean": 0.073, "standard_error": 0.07, "cells": 122, "mean_from_the_stack_with_no_layer": 0.473}, "r2SCAN": {"vacuum_step_hafnia_less_silica_eV": -2.372, "slab_gap_eV": 2.719, "highest_filled_state_shares": {"O": 0.96, "Si": 0.04, "Hf": 0.0, "Sn": 0.0}, "lowest_empty_state_shares": {"O": 0.58, "Si": 0.0, "Hf": 0.09, "Sn": 0.33}, "threshold_shift_V": 1.304, "largest_force_left_eV_per_angstrom": 0.043, "dopants": {"Sn": {"effective_coordination_number": 5.1, "oxygen_bond_angstrom": 2.038, "share_of_its_oxygens_on_Si": 0.31, "share_of_its_oxygens_on_Hf": 0.78}}, "Si_O_Si_bridges": 39, "oxygens_on_one_Si": 19, "O_O_bonds": 0}, "structure_from_the_learned_potentials": {"cell_angstrom": [10.5, 10.5, 31.0], "elements": "O O Si O Si O Si O O O O Si O Si O O Si O O O O O O Si O O O O Si O O O Si Si Si O O Si O O Si O Si O O Si Si O O Si O Si Si O Si Si O O O O O O O O O O O Si O O Si Si Hf O O Hf O Hf Hf O O O O O O Hf O Hf O O O O O Hf Hf O Hf Hf O O Hf Hf O O Hf Hf Hf O O Hf O Hf O O O O O O Hf Hf O O O Hf O Hf O O O O O O O O O O O O Hf O O O Hf Hf O O O Sn Sn O Sn O Sn Sn O O O O O O O Sn O O Sn O O O O O Sn O Sn O Sn O Sn Sn O O", "tags": "111000110001001010101111110011110111101001001100010100001011100110110101222222112212222211212222122111211211212111222212121211211121111121121121111111111111111111111111111111111111", "positions_angstrom": [[4.738, 3.858, 9.672], [5.558, 6.718, 11.736], [1.002, 4.653, 13.072], [10.055, 2.446, 9.129], [4.059, 4.326, 6.179], [10.076, 6.903, 7.971], [4.817, 6.934, 18.079], [6.957, 2.618, 16.636], [9.13, 8.247, 6.093], [6.52, 6.773, 7.934], [8.006, 0.011, 6.025], [4.42, 7.289, 10.709], [5.602, 4.932, 6.114], [1.937, 6.441, 5.872], [3.632, 6.121, 9.904], [5.473, 0.71, 6.762], [7.086, 0.461, 13.651], [7.048, 4.171, 8.166], [8.339, 10.073, 13.134], [9.766, 10.467, 7.878], [8.951, 0.289, 10.286], [5.291, 8.178, 9.679], [3.264, 8.124, 11.485], [5.487, 1.681, 11.345], [1.826, 4.244, 9.424], [8.014, 6.314, 12.6], [3.003, 5.303, 5.334], [2.064, 6.485, 7.497], [1.893, 8.745, 10.865], [6.395, 9.7, 17.584], [4.325, 5.33, 18.203], [6.057, 0.561, 12.39], [3.913, 1.186, 6.606], [7.106, 6.381, 11.288], [6.373, 3.82, 9.649], [6.379, 6.883, 17.592], [0.567, 4.1, 11.56], [9.46, 9.825, 6.388], [7.059, 4.951, 10.571], [7.665, 1.368, 8.219], [1.809, 9.397, 6.129], [7.728, 7.502, 10.228], [6.841, 5.403, 7.111], [6.835, 9.361, 8.138], [5.132, 2.26, 15.106], [0.863, 3.139, 10.171], [6.793, 7.977, 8.993], [0.389, 10.054, 5.604], [3.007, 0.001, 5.896], [6.708, 3.087, 15.037], [3.948, 2.685, 5.887], [3.392, 4.68, 9.224], [1.074, 7.456, 8.332], [0.328, 6.162, 5.566], [9.141, 1.09, 8.894], [9.542, 6.713, 6.444], [1.218, 7.601, 9.913], [3.537, 4.511, 7.66], [4.447, 0.929, 10.354], [6.645, 2.399, 10.412], [0.235, 5.856, 13.87], [3.166, 1.264, 8.051], [1.465, 8.93, 7.692], [2.62, 4.684, 13.292], [0.402, 3.433, 14.122], [2.218, 7.992, 5.367], [4.772, 2.859, 12.16], [0.89, 1.906, 13.643], [8.254, 5.712, 6.331], [2.315, 9.998, 9.943], [6.946, 0.243, 7.268], [3.002, 0.925, 9.643], [9.848, 8.747, 25.229], [2.844, 2.25, 23.66], [8.093, 4.654, 25.656], [8.096, 0.84, 24.141], [9.842, 2.252, 23.657], [4.595, 0.84, 24.144], [1.325, 2.224, 18.328], [8.555, 0.625, 22.05], [2.844, 7.498, 23.644], [1.096, 9.892, 25.661], [9.272, 9.17, 15.673], [8.099, 9.896, 25.662], [9.846, 4.971, 23.841], [6.346, 8.749, 25.233], [6.344, 10.225, 23.852], [1.097, 6.086, 24.124], [2.44, 1.685, 19.958], [9.645, 9.738, 19.98], [4.592, 9.896, 25.667], [0.9, 0.59, 21.991], [9.851, 7.498, 23.641], [2.846, 3.503, 25.242], [6.345, 3.507, 25.237], [8.093, 2.21, 25.613], [2.453, 9.276, 16.9], [9.844, 3.504, 25.24], [9.847, 10.225, 23.845], [3.854, 8.789, 21.472], [5.29, 5.039, 20.206], [8.28, 2.829, 18.233], [4.597, 2.208, 25.617], [1.154, 0.541, 17.169], [6.002, 8.007, 21.471], [1.096, 0.839, 24.139], [0.363, 8.184, 19.23], [1.039, 3.306, 21.749], [1.095, 7.45, 25.6], [9.668, 9.281, 21.963], [1.096, 4.648, 25.657], [7.403, 8.528, 16.252], [1.913, 6.737, 19.393], [9.967, 2.663, 16.712], [6.346, 4.972, 23.836], [8.098, 7.456, 25.595], [6.341, 2.251, 23.657], [2.847, 4.968, 23.843], [2.849, 6.986, 21.253], [8.096, 6.089, 24.122], [6.888, 6.377, 20.592], [4.597, 4.652, 25.658], [1.177, 6.086, 22.045], [2.845, 8.747, 25.232], [4.102, 0.941, 21.783], [5.451, 0.85, 16.696], [1.091, 2.205, 25.614], [4.726, 6.311, 22.012], [9.047, 3.914, 21.192], [2.429, 3.411, 17.207], [6.348, 7.501, 23.643], [8.08, 4.205, 14.993], [10.022, 2.1, 19.368], [0.983, 5.745, 16.443], [3.215, 4.823, 20.691], [0.263, 1.663, 12.157], [4.599, 7.455, 25.595], [1.105, 8.553, 21.284], [9.806, 2.085, 21.396], [2.845, 10.223, 23.848], [6.239, 9.807, 20.397], [7.466, 1.544, 19.722], [4.596, 6.087, 24.122], [9.93, 4.532, 15.838], [4.942, 1.424, 18.512], [3.727, 7.694, 17.214], [0.077, 0.754, 14.41], [9.834, 10.447, 11.975], [0.207, 7.519, 15.395], [8.958, 4.765, 17.689], [7.235, 5.921, 14.343], [5.786, 4.415, 14.39], [0.186, 4.946, 20.775], [5.564, 1.3, 20.35], [6.648, 10.294, 15.099], [2.099, 9.486, 19.079], [6.904, 4.305, 19.107], [0.78, 9.133, 11.977], [1.749, 8.666, 15.115], [7.475, 2.01, 14.03], [5.069, 3.166, 21.029], [2.261, 5.262, 17.965], [2.472, 1.866, 13.826], [7.977, 8.385, 21.83], [7.973, 6.156, 18.838], [8.899, 6.584, 15.629], [0.954, 4.216, 19.085], [3.784, 0.035, 16.285], [8.479, 8.143, 18.28], [4.736, 7.215, 19.7], [9.928, 0.517, 16.214], [0.614, 8.208, 17.33], [3.003, 2.946, 21.528], [1.978, 1.971, 10.325], [7.822, 10.001, 19.088], [9.733, 6.512, 19.896], [3.911, 3.251, 13.829], [2.485, 10.219, 20.929], [6.369, 7.532, 14.931], [8.547, 0.694, 17.593]]}, "structure_after_r2SCAN": {"cell_angstrom": [10.5, 10.5, 31.0], "elements": "O O Si O Si O Si O O O O Si O Si O O Si O O O O O O Si O O O O Si O O O Si Si Si O O Si O O Si O Si O O Si Si O O Si O Si Si O Si Si O O O O O O O O O O O Si O O Si Si Hf O O Hf O Hf Hf O O O O O O Hf O Hf O O O O O Hf Hf O Hf Hf O O Hf Hf O O Hf Hf Hf O O Hf O Hf O O O O O O Hf Hf O O O Hf O Hf O O O O O O O O O O O O Hf O O O Hf Hf O O O Sn Sn O Sn O Sn Sn O O O O O O O Sn O O Sn O O O O O Sn O Sn O Sn O Sn Sn O O", "tags": "111000110001001010101111110011110111101001001100010100001011100110110101222222112212222211212222122111211211212111222212121211211121111121121121111111111111111111111111111111111111", "positions_angstrom": [[4.726, 3.824, 9.675], [5.57, 6.681, 11.721], [0.92, 4.37, 13.02], [10.055, 2.446, 9.129], [4.059, 4.326, 6.179], [10.076, 6.903, 7.971], [4.666, 6.453, 17.834], [6.861, 2.221, 16.502], [9.13, 8.247, 6.093], [6.52, 6.773, 7.934], [8.006, 0.011, 6.025], [4.432, 7.27, 10.704], [5.602, 4.932, 6.114], [1.937, 6.441, 5.872], [3.652, 6.105, 9.898], [5.473, 0.71, 6.762], [6.99, 0.11, 13.492], [7.048, 4.171, 8.166], [8.241, 9.736, 12.958], [9.766, 10.467, 7.878], [8.902, 0.256, 10.257], [5.296, 8.174, 9.684], [3.28, 8.098, 11.492], [5.476, 1.543, 11.253], [1.822, 4.246, 9.433], [7.995, 6.195, 12.589], [3.003, 5.303, 5.334], [2.064, 6.485, 7.497], [1.898, 8.685, 10.871], [6.24, 9.228, 17.386], [4.171, 4.851, 17.934], [5.998, 0.338, 12.23], [3.913, 1.186, 6.606], [7.109, 6.339, 11.257], [6.358, 3.78, 9.634], [6.237, 6.397, 17.381], [0.48, 3.921, 11.51], [9.46, 9.825, 6.388], [7.05, 4.898, 10.569], [7.665, 1.368, 8.219], [1.809, 9.397, 6.129], [7.731, 7.476, 10.226], [6.841, 5.403, 7.111], [6.835, 9.361, 8.138], [5.049, 1.862, 14.966], [0.862, 3.09, 10.096], [6.793, 7.977, 8.993], [0.389, 10.054, 5.604], [3.007, 0.001, 5.896], [6.609, 2.7, 14.92], [3.948, 2.685, 5.887], [3.391, 4.665, 9.223], [1.074, 7.456, 8.332], [0.328, 6.162, 5.566], [9.141, 1.09, 8.894], [9.542, 6.713, 6.444], [1.245, 7.545, 9.908], [3.537, 4.511, 7.66], [4.457, 0.822, 10.24], [6.629, 2.351, 10.397], [0.097, 5.557, 13.759], [3.166, 1.264, 8.051], [1.465, 8.93, 7.692], [2.525, 4.393, 13.29], [0.331, 3.119, 14.043], [2.218, 7.992, 5.367], [4.719, 2.661, 12.115], [0.837, 1.601, 13.546], [8.254, 5.712, 6.331], [2.262, 9.97, 9.97], [6.946, 0.243, 7.268], [2.981, 0.871, 9.615], [9.66, 8.177, 24.965], [2.657, 1.68, 23.396], [7.906, 4.084, 25.392], [7.909, 0.27, 23.877], [9.655, 1.682, 23.393], [4.408, 0.27, 23.88], [1.176, 1.732, 18.073], [8.375, 0.065, 21.809], [2.657, 6.928, 23.38], [0.908, 9.322, 25.397], [9.136, 8.755, 15.423], [7.912, 9.326, 25.398], [9.659, 4.401, 23.577], [6.159, 8.179, 24.969], [6.157, 9.655, 23.588], [0.91, 5.516, 23.86], [2.296, 1.167, 19.712], [9.487, 9.236, 19.753], [4.405, 9.326, 25.402], [0.73, 0.057, 21.732], [9.664, 6.928, 23.377], [2.659, 2.933, 24.978], [6.158, 2.937, 24.973], [7.906, 1.64, 25.349], [2.328, 8.824, 16.654], [9.657, 2.934, 24.975], [9.66, 9.655, 23.581], [3.68, 8.255, 21.237], [5.115, 4.516, 19.952], [8.14, 2.364, 18.094], [4.41, 1.638, 25.353], [1.004, 0.065, 16.922], [5.812, 7.491, 21.235], [0.909, 0.269, 23.875], [0.192, 7.677, 18.977], [0.86, 2.774, 21.505], [0.908, 6.88, 25.336], [9.493, 8.713, 21.713], [0.909, 4.078, 25.393], [7.27, 8.096, 16.037], [1.74, 6.234, 19.141], [9.839, 2.223, 16.558], [6.158, 4.402, 23.572], [7.911, 6.886, 25.331], [6.154, 1.681, 23.393], [2.66, 4.398, 23.579], [2.658, 6.457, 21.001], [7.909, 5.519, 23.858], [6.715, 5.866, 20.379], [4.41, 4.082, 25.394], [0.994, 5.534, 21.784], [2.658, 8.177, 24.968], [3.944, 0.395, 21.551], [5.326, 0.41, 16.503], [0.904, 1.635, 25.35], [4.533, 5.762, 21.756], [8.856, 3.353, 20.888], [2.311, 2.929, 16.977], [6.16, 6.931, 23.379], [7.972, 3.822, 14.81], [9.912, 1.556, 19.148], [0.831, 5.308, 16.288], [3.033, 4.287, 20.387], [0.274, 1.424, 12.046], [4.412, 6.885, 25.331], [0.947, 8.02, 21.041], [9.632, 1.521, 21.143], [2.658, 9.653, 23.584], [6.077, 9.301, 20.177], [7.346, 1.052, 19.569], [4.409, 5.517, 23.858], [9.776, 4.109, 15.727], [4.844, 0.97, 18.335], [3.602, 7.251, 16.977], [-0.04, 0.434, 14.234], [9.773, 10.253, 11.902], [0.043, 7.104, 15.187], [8.796, 4.305, 17.548], [7.108, 5.541, 14.196], [5.662, 4.056, 14.354], [-0.006, 4.403, 20.516], [5.437, 0.802, 20.174], [6.528, 9.887, 14.908], [1.936, 8.983, 18.84], [6.727, 3.804, 18.912], [0.748, 8.985, 11.971], [1.613, 8.212, 14.893], [7.416, 1.625, 13.947], [4.883, 2.659, 20.842], [2.12, 4.76, 17.752], [2.408, 1.543, 13.79], [7.793, 7.859, 21.586], [7.79, 5.697, 18.638], [8.719, 6.199, 15.526], [0.776, 3.711, 18.825], [3.654, -0.382, 16.1], [8.333, 7.669, 18.079], [4.572, 6.7, 19.46], [9.759, 0.087, 16.0], [0.45, 7.793, 17.094], [2.819, 2.428, 21.266], [2.002, 1.958, 10.287], [7.664, 9.517, 18.875], [9.562, 6.016, 19.684], [3.815, 2.945, 13.775], [2.329, 9.694, 20.68], [6.177, 7.118, 14.781], [8.378, 0.24, 17.39]]}, "run_times": ["melt and quench of 2 cells with the learned potential PET-MAD, 64 runs (180 atoms): 2,368 to 6,278 s each on 4 vCPUs (AMD EPYC, Intel Xeon).", "r²SCAN relaxation, 126 runs (180 atoms): 95 to 953 s each on 16 vCPUs (AMD EPYC, Intel Xeon).", "HSE06 single point, 4 runs (180 atoms): 495 to 912 s each on 16 vCPUs (AMD EPYC, Intel Xeon)."]}